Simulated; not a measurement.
{"material": "amorphous Al₀.₈Be₀.₂O₁.₄ on 4H-SiC", "family": "amorphous insulators on GaN and silicon carbide", "design": {"channel": "4H-SiC", "host": "Al", "guest": "Be", "share": 0.2, "nitrogen": 0}, "what": "one periodic stack of amorphous Al₀.₈Be₀.₂O₁.₄ and 4H-SiC(0001), with two interfaces", "formula": "Al40Be10C120H24O82Si120", "method": "Quenched from the melt with the learned potential PET-MAD, and partly relaxed in r²SCAN with the channel's inner planes held. The barriers use this stack's line-up, HSE06 edges for the channel, and dielectric-dependent PBE0 edges for the vibrating glass. The channel is two mirrored halves, whose backs are capped with hydrogen and face each other across a gap.", "check_against_measurements": {"summary": "Barriers for holes were compared with 18 photoemission values from three groups, mostly of simple oxides on GaN. A change of insulator within one group's values was 0.63 eV off, against 1.03 eV for predicting no change, but among the metal oxides alone it was hardly better than predicting no change. Barriers for electrons failed the same check (1.6 eV off, no better than no change), and oxynitrides, the interface's own dipole and the other properties are unchecked.", "properties": {"barrier for holes": {"bar": "missed, with an error in a change of 0.63 eV, where 0.5 was allowed and predicting no change gives 1.03", "least_change_taken_as_resolved": "0.65 eV"}}, "failed": {"barrier for electrons": "an error in a change of 1.63 eV, against a bar of 0.50 and 1.60 for predicting no change"}}, "known_limit": "Against 12 measured cases on GaN and SiC, ten of this method's conduction edges were within about 0.8 eV, as often high as low. MgO's was about 3 eV too low, and that of an oxide of Al and Ti 1.5 eV too high. So a change in the barrier for electrons between insulators was no better than predicting none.", "caveats": ["By our own rule, a cell is partly crystallised if its cations' strongest Bragg peak is over half a perfect crystal's. Glassy ones have 0.15 to 0.4 of it, and some lie between.", "The hybrid's gaps of these glasses can miss those of real films by about 2 eV either way. Silica's is 9.9 eV against a measured 8.9 (Afanas'ev and Stesmans, 2000), and MgO's barriers on GaN are 2.3 eV for holes and 0.1 for electrons, against a measured 1.2 and 2.8 (Supardan and colleagues, 2019)."], "against_photoemission": "This very pair wasn't compared. In the check's Al₂O₃ on 4H-SiC, the insulator's conduction edge over the channel's valence edge is 0.82 eV below one group's measured value, and the barrier for holes is 0.71 eV above one group's measured value. This design may miss by another amount.", "quench_ps": 13.8, "partly_crystallised": false, "strongest_bragg_peak_of_the_cations": 0.191, "barriers_ev": {"electrons": 1.061, "holes": 3.134}, "r2scan_gap_at_one_k_point_ev": 2.668, "largest_force_left_ev_angstrom": 0.081, "structure_from_learned_potential": {"lattice_angstrom": [[9.228, 5.328, 0.0], [-9.228, 5.328, 0.0], [0.0, 0.0, 44.415]], "sites_fractional": [["Si", 0.0021, 0.5118, 0.6194], ["Si", 0.1625, 0.8419, 0.6182], ["Si", 0.0032, 0.0105, 0.616], ["Si", 0.1744, 0.3414, 0.6183], ["Si", 0.3354, 0.6765, 0.6162], ["Si", 0.3378, 0.1738, 0.617], ["Si", 0.5018, 0.5078, 0.6146], ["Si", 0.6697, 0.8421, 0.6167], ["Si", 0.4984, 0.0013, 0.6177], ["Si", 0.6678, 0.3336, 0.6183], ["Si", 0.8321, 0.6761, 0.6179], ["Si", 0.8359, 0.1744, 0.6171], ["C", 0.1677, 0.6753, 0.6037], ["C", 0.3336, 0.0051, 0.6034], ["C", 0.171, 0.1746, 0.6029], ["C", 0.3336, 0.507, 0.6025], ["C", 0.5023, 0.8384, 0.6023], ["C", 0.5043, 0.3393, 0.6031], ["C", 0.6682, 0.6741, 0.6023], ["C", 0.8361, 0.0084, 0.6025], ["C", 0.6672, 0.1691, 0.6032], ["C", 0.8323, 0.5057, 0.6046], ["C", 0.9973, 0.8398, 0.6026], ["C", 0.005, 0.3423, 0.605], ["Si", 0.1666, 0.6682, 0.5609], ["Si", 0.3331, 0.0005, 0.5608], ["Si", 0.1673, 0.168, 0.5603], ["Si", 0.3326, 0.5009, 0.56], ["Si", 0.5003, 0.8341, 0.5602], ["Si", 0.5011, 0.3339, 0.5604], ["Si", 0.6674, 0.6681, 0.56], ["Si", 0.8336, 0.0013, 0.5602], ["Si", 0.6665, 0.1668, 0.5606], ["Si", 0.833, 0.501, 0.5612], ["Si", 0.9993, 0.8341, 0.5604], ["Si", 0.0012, 0.3352, 0.5613], ["C", 0.1667, 0.5, 0.5463], ["C", 0.3333, 0.8333, 0.5463], ["C", 0.1667, 1.0, 0.5463], ["C", 0.3333, 0.3333, 0.5463], ["C", 0.5, 0.6667, 0.5463], ["C", 0.5, 0.1667, 0.5463], ["C", 0.6667, 0.5, 0.5463], ["C", 0.8333, 0.8333, 0.5463], ["C", 0.6667, 1.0, 0.5463], ["C", 0.8333, 0.3333, 0.5463], ["C", 0.0, 0.6667, 0.5463], ["C", 0.0, 0.1667, 0.5463], ["Si", 0.1667, 0.5, 0.5036], ["Si", 0.3333, 0.8333, 0.5036], ["Si", 0.1667, 1.0, 0.5036], ["Si", 0.3333, 0.3333, 0.5036], ["Si", 0.5, 0.6667, 0.5036], ["Si", 0.5, 0.1667, 0.5036], ["Si", 0.6667, 0.5, 0.5036], ["Si", 0.8333, 0.8333, 0.5036], ["Si", 0.6667, 1.0, 0.5036], ["Si", 0.8333, 0.3333, 0.5036], ["Si", 0.0, 0.6667, 0.5036], ["Si", 0.0, 0.1667, 0.5036], ["C", 0.1667, 0.6667, 0.4894], ["C", 0.3333, 0.0, 0.4894], ["C", 0.1667, 0.1667, 0.4894], ["C", 0.3333, 0.5, 0.4894], ["C", 0.5, 0.8333, 0.4894], ["C", 0.5, 0.3333, 0.4894], ["C", 0.6667, 0.6667, 0.4894], ["C", 0.8333, 0.0, 0.4894], ["C", 0.6667, 0.1667, 0.4894], ["C", 0.8333, 0.5, 0.4894], ["C", 0.0, 0.8333, 0.4894], ["C", 0.0, 0.3333, 0.4894], ["Si", 0.1667, 0.6667, 0.4469], ["Si", 0.3333, 0.0, 0.4469], ["Si", 0.1667, 0.1667, 0.4469], ["Si", 0.3333, 0.5, 0.4469], ["Si", 0.5, 0.8333, 0.4469], ["Si", 0.5, 0.3333, 0.4469], ["Si", 0.6667, 0.6667, 0.4469], ["Si", 0.8333, 0.0, 0.4469], ["Si", 0.6667, 0.1667, 0.4469], ["Si", 0.8333, 0.5, 0.4469], ["Si", 0.0, 0.8333, 0.4469], ["Si", 0.0, 0.3333, 0.4469], ["C", 1.0, 0.5, 0.4329], ["C", 0.1667, 0.8333, 0.4329], ["C", 0.0, 0.0, 0.4329], ["C", 0.1667, 0.3333, 0.4329], ["C", 0.3333, 0.6667, 0.4329], ["C", 0.3333, 0.1667, 0.4329], ["C", 0.5, 0.5, 0.4329], ["C", 0.6667, 0.8333, 0.4329], ["C", 0.5, 1.0, 0.4329], ["C", 0.6667, 0.3333, 0.4329], ["C", 0.8333, 0.6667, 0.4329], ["C", 0.8333, 0.1667, 0.4329], ["Si", 1.0, 0.5, 0.3902], ["Si", 0.1667, 0.8333, 0.3902], ["Si", 0.0, 0.0, 0.3902], ["Si", 0.1667, 0.3333, 0.3902], ["Si", 0.3333, 0.6667, 0.3902], ["Si", 0.3333, 0.1667, 0.3902], ["Si", 0.5, 0.5, 0.3902], ["Si", 0.6667, 0.8333, 0.3902], ["Si", 0.5, 1.0, 0.3902], ["Si", 0.6667, 0.3333, 0.3902], ["Si", 0.8333, 0.6667, 0.3902], ["Si", 0.8333, 0.1667, 0.3902], ["C", 0.1667, 0.6667, 0.376], ["C", 0.3333, 0.0, 0.376], ["C", 0.1667, 0.1667, 0.376], ["C", 0.3333, 0.5, 0.376], ["C", 0.5, 0.8333, 0.376], ["C", 0.5, 0.3333, 0.376], ["C", 0.6667, 0.6667, 0.376], ["C", 0.8333, 0.0, 0.376], ["C", 0.6667, 0.1667, 0.376], ["C", 0.8333, 0.5, 0.376], ["C", 0.0, 0.8333, 0.376], ["C", 0.0, 0.3333, 0.376], ["H", 0.1667, 0.6667, 0.352], ["H", 0.3333, 0.0, 0.352], ["H", 0.1667, 0.1667, 0.352], ["H", 0.3333, 0.5, 0.352], ["H", 0.5, 0.8333, 0.352], ["H", 0.5, 0.3333, 0.352], ["H", 0.6667, 0.6667, 0.352], ["H", 0.8333, 0.0, 0.352], ["H", 0.6667, 0.1667, 0.352], ["H", 0.8333, 0.5, 0.352], ["H", 0.0, 0.8333, 0.352], ["H", 0.0, 0.3333, 0.352], ["Si", 0.9928, 0.502, 0.9971], ["Si", 0.1655, 0.833, 0.0005], ["Si", 0.001, 0.9981, 0.0008], ["Si", 0.1661, 0.3336, 0.0029], ["Si", 0.3325, 0.6635, 0.9997], ["Si", 0.3304, 0.1596, 0.001], ["Si", 0.4966, 0.4938, 0.0016], ["Si", 0.6633, 0.8261, 0.9998], ["Si", 0.505, 0.9931, 0.9963], ["Si", 0.6665, 0.3341, 0.0001], ["Si", 0.8332, 0.6693, 0.0008], ["Si", 0.8342, 0.1646, 0.0007], ["C", 0.1635, 0.6639, 0.0125], ["C", 0.3371, 0.9966, 0.0129], ["C", 0.1664, 0.1653, 0.0149], ["C", 0.3331, 0.4984, 0.0152], ["C", 0.4985, 0.8297, 0.014], ["C", 0.4972, 0.3277, 0.0144], ["C", 0.663, 0.6612, 0.0144], ["C", 0.8327, 0.9959, 0.014], ["C", 0.6658, 0.1647, 0.0125], ["C", 0.8309, 0.4996, 0.0142], ["C", 0.0012, 0.8347, 0.0153], ["C", 0.999, 0.3366, 0.0137], ["Si", 0.1656, 0.6658, 0.056], ["Si", 0.3347, 0.9992, 0.0562], ["Si", 0.1665, 0.1661, 0.0573], ["Si", 0.3336, 0.5003, 0.0574], ["Si", 0.4995, 0.8332, 0.0563], ["Si", 0.4997, 0.3323, 0.057], ["Si", 0.6659, 0.6658, 0.0568], ["Si", 0.8332, 0.999, 0.0566], ["Si", 0.666, 0.1658, 0.056], ["Si", 0.8333, 0.4998, 0.0566], ["Si", 0.0002, 0.8338, 0.0572], ["Si", 0.9995, 0.3348, 0.0566], ["C", 0.1667, 0.5, 0.0707], ["C", 0.3333, 0.8333, 0.0707], ["C", 0.1667, 1.0, 0.0707], ["C", 0.3333, 0.3333, 0.0707], ["C", 0.5, 0.6667, 0.0707], ["C", 0.5, 0.1667, 0.0707], ["C", 0.6667, 0.5, 0.0707], ["C", 0.8333, 0.8333, 0.0707], ["C", 0.6667, 1.0, 0.0707], ["C", 0.8333, 0.3333, 0.0707], ["C", 0.0, 0.6667, 0.0707], ["C", 0.0, 0.1667, 0.0707], ["Si", 0.1667, 0.5, 0.1134], ["Si", 0.3333, 0.8333, 0.1134], ["Si", 0.1667, 1.0, 0.1134], ["Si", 0.3333, 0.3333, 0.1134], ["Si", 0.5, 0.6667, 0.1134], ["Si", 0.5, 0.1667, 0.1134], ["Si", 0.6667, 0.5, 0.1134], ["Si", 0.8333, 0.8333, 0.1134], ["Si", 0.6667, 1.0, 0.1134], ["Si", 0.8333, 0.3333, 0.1134], ["Si", 0.0, 0.6667, 0.1134], ["Si", 0.0, 0.1667, 0.1134], ["C", 0.1667, 0.6667, 0.1276], ["C", 0.3333, 0.0, 0.1276], ["C", 0.1667, 0.1667, 0.1276], ["C", 0.3333, 0.5, 0.1276], ["C", 0.5, 0.8333, 0.1276], ["C", 0.5, 0.3333, 0.1276], ["C", 0.6667, 0.6667, 0.1276], ["C", 0.8333, 0.0, 0.1276], ["C", 0.6667, 0.1667, 0.1276], ["C", 0.8333, 0.5, 0.1276], ["C", 0.0, 0.8333, 0.1276], ["C", 0.0, 0.3333, 0.1276], ["Si", 0.1667, 0.6667, 0.1701], ["Si", 0.3333, 0.0, 0.1701], ["Si", 0.1667, 0.1667, 0.1701], ["Si", 0.3333, 0.5, 0.1701], ["Si", 0.5, 0.8333, 0.1701], ["Si", 0.5, 0.3333, 0.1701], ["Si", 0.6667, 0.6667, 0.1701], ["Si", 0.8333, 0.0, 0.1701], ["Si", 0.6667, 0.1667, 0.1701], ["Si", 0.8333, 0.5, 0.1701], ["Si", 0.0, 0.8333, 0.1701], ["Si", 0.0, 0.3333, 0.1701], ["C", 1.0, 0.5, 0.1841], ["C", 0.1667, 0.8333, 0.1841], ["C", 0.0, 0.0, 0.1841], ["C", 0.1667, 0.3333, 0.1841], ["C", 0.3333, 0.6667, 0.1841], ["C", 0.3333, 0.1667, 0.1841], ["C", 0.5, 0.5, 0.1841], ["C", 0.6667, 0.8333, 0.1841], ["C", 0.5, 1.0, 0.1841], ["C", 0.6667, 0.3333, 0.1841], ["C", 0.8333, 0.6667, 0.1841], ["C", 0.8333, 0.1667, 0.1841], ["Si", 1.0, 0.5, 0.2268], ["Si", 0.1667, 0.8333, 0.2268], ["Si", 0.0, 0.0, 0.2268], ["Si", 0.1667, 0.3333, 0.2268], ["Si", 0.3333, 0.6667, 0.2268], ["Si", 0.3333, 0.1667, 0.2268], ["Si", 0.5, 0.5, 0.2268], ["Si", 0.6667, 0.8333, 0.2268], ["Si", 0.5, 1.0, 0.2268], ["Si", 0.6667, 0.3333, 0.2268], ["Si", 0.8333, 0.6667, 0.2268], ["Si", 0.8333, 0.1667, 0.2268], ["C", 0.1667, 0.6667, 0.241], ["C", 0.3333, 0.0, 0.241], ["C", 0.1667, 0.1667, 0.241], ["C", 0.3333, 0.5, 0.241], ["C", 0.5, 0.8333, 0.241], ["C", 0.5, 0.3333, 0.241], ["C", 0.6667, 0.6667, 0.241], ["C", 0.8333, 0.0, 0.241], ["C", 0.6667, 0.1667, 0.241], ["C", 0.8333, 0.5, 0.241], ["C", 0.0, 0.8333, 0.241], ["C", 0.0, 0.3333, 0.241], ["H", 0.1667, 0.6667, 0.265], ["H", 0.3333, 0.0, 0.265], ["H", 0.1667, 0.1667, 0.265], ["H", 0.3333, 0.5, 0.265], ["H", 0.5, 0.8333, 0.265], ["H", 0.5, 0.3333, 0.265], ["H", 0.6667, 0.6667, 0.265], ["H", 0.8333, 0.0, 0.265], ["H", 0.6667, 0.1667, 0.265], ["H", 0.8333, 0.5, 0.265], ["H", 0.0, 0.8333, 0.265], ["H", 0.0, 0.3333, 0.265], ["Be", 0.0064, 0.9934, 0.7823], ["O", 0.9961, 0.7059, 0.7033], ["O", 0.0188, 0.3627, 0.7534], ["O", 0.9714, 0.0966, 0.763], ["Al", 0.4141, 0.3902, 0.7698], ["O", 0.5084, 0.6439, 0.6969], ["Al", 0.555, 0.0267, 0.795], ["O", 0.2663, 0.9701, 0.7434], ["O", 0.4092, 0.1215, 0.8659], ["O", 0.467, 0.4607, 0.9639], ["Al", 0.3222, 0.9685, 0.843], ["Be", 0.9606, 0.5573, 0.686], ["Be", 0.2747, 0.0709, 0.7166], ["O", 0.8253, 0.6984, 0.6555], ["Be", 0.0497, 0.2586, 0.7747], ["O", 0.9659, 0.5133, 0.9599], ["O", 0.3452, 0.6825, 0.654], ["O", 0.7546, 0.273, 0.9162], ["Be", 0.3288, 0.1875, 0.8851], ["Al", 0.7389, 0.5649, 0.7837], ["O", 0.5961, 0.8886, 0.7997], ["O", 0.7647, 0.9847, 0.9137], ["O", 0.2097, 0.3509, 0.656], ["O", 0.6327, 0.4779, 0.6961], ["O", 0.1518, 0.8409, 0.9639], ["O", 0.1365, 0.8999, 0.8506], ["Be", 0.7984, 0.9221, 0.885], ["O", 0.347, 0.4679, 0.9105], ["Al", 0.4688, 0.6002, 0.8877], ["O", 0.6957, 0.3622, 0.8663], ["Al", 0.8166, 0.1663, 0.8991], ["O", 0.1675, 0.3318, 0.9648], ["Al", 0.5176, 0.301, 0.6841], ["O", 0.1861, 0.086, 0.9052], ["O", 0.6419, 0.6909, 0.8098], ["Al", 0.5346, 0.5305, 0.8321], ["O", 0.4585, 0.2476, 0.766], ["O", 0.4251, 0.848, 0.707], ["O", 0.9491, 0.9507, 0.8762], ["O", 0.8545, 0.1656, 0.9647], ["O", 0.8887, 0.4059, 0.8189], ["Al", 0.5832, 0.2126, 0.8896], ["O", 0.8243, 0.5433, 0.9164], ["O", 0.3484, 0.2303, 0.7061], ["O", 0.0116, 0.2188, 0.9125], ["O", 0.9192, 0.1955, 0.8634], ["O", 0.0668, 0.1933, 0.7058], ["Al", 0.4159, 0.6884, 0.7239], ["O", 0.7397, 0.0772, 0.7027], ["Al", 0.0859, 0.8021, 0.7372], ["Al", 0.5362, 0.8901, 0.8736], ["Al", 0.9398, 0.4665, 0.7432], ["O", 0.4854, 0.9804, 0.6538], ["O", 0.596, 0.2161, 0.708], ["Al", 0.1883, 0.1745, 0.6782], ["O", 0.0905, 0.6464, 0.7528], ["O", 0.9977, 0.5252, 0.6551], ["Al", 0.9624, 0.8139, 0.8325], ["O", 0.4766, 0.2754, 0.9094], ["Al", 0.9938, 0.8416, 0.6775], ["O", 0.6861, 0.8796, 0.8589], ["Al", 0.7543, 0.2439, 0.6847], ["Al", 0.0615, 0.1493, 0.8815], ["Al", 0.0006, 0.5927, 0.8264], ["Al", 0.762, 0.5401, 0.8798], ["Al", 0.3123, 0.0707, 0.7771], ["O", 0.4073, 0.5997, 0.8498], ["O", 0.6152, 0.0671, 0.8847], ["Al", 0.0071, 0.1748, 0.9491], ["O", 0.3276, 0.1538, 0.9628], ["Al", 0.9928, 0.3401, 0.8379], ["O", 0.5768, 0.559, 0.7637], ["Al", 0.1564, 0.9844, 0.9402], ["Al", 0.6023, 0.8934, 0.9372], ["Al", 0.2733, 0.6466, 0.8415], ["Al", 0.3222, 0.4874, 0.9472], ["Al", 0.3507, 0.5321, 0.6731], ["O", 0.0789, 0.2886, 0.8106], ["O", 0.6584, 0.3051, 0.6554], ["O", 0.1843, 0.6641, 0.8086], ["O", 0.6843, 0.8536, 0.6534], ["Be", 0.7993, 0.405, 0.9366], ["O", 0.3584, 0.6556, 0.7647], ["O", 0.5943, 0.0898, 0.7574], ["O", 0.9922, 0.8827, 0.7545], ["O", 0.9077, 0.9263, 0.8138], ["Be", 0.4157, 0.8416, 0.6719], ["O", 0.6467, 0.4536, 0.8153], ["Al", 0.9832, 0.0144, 0.7277], ["O", 0.8467, 0.691, 0.9653], ["O", 0.8591, 0.8934, 0.6994], ["Be", 0.2136, 0.6518, 0.7745], ["O", 0.5985, 0.8261, 0.7425], ["O", 0.2521, 0.5195, 0.7079], ["O", 0.2208, 0.2303, 0.8594], ["O", 0.8885, 0.4107, 0.7052], ["O", 0.3713, 0.9866, 0.8034], ["O", 0.1367, 0.848, 0.6537], ["O", 0.5227, 0.9781, 0.9598], ["O", 0.8336, 0.1698, 0.6545], ["Al", 0.2153, 0.2462, 0.8201], ["Be", 0.0776, 0.9193, 0.8861], ["Al", 0.1457, 0.3563, 0.7272], ["O", 0.3704, 0.8335, 0.8544], ["Al", 0.8168, 0.0049, 0.6753], ["O", 0.6429, 0.1566, 0.8208], ["O", 0.0985, 0.5192, 0.8544], ["O", 0.3849, 0.3955, 0.8101], ["O", 0.7677, 0.4331, 0.7599], ["O", 0.4991, 0.5227, 0.6513], ["Al", 0.7029, 0.3329, 0.8279], ["Al", 0.6498, 0.63, 0.6788], ["Al", 0.5506, 0.7219, 0.7755], ["O", 0.6556, 0.8126, 0.9639], ["O", 0.9071, 0.6529, 0.8556], ["O", 0.1823, 0.0934, 0.797], ["O", 0.5021, 0.7703, 0.9049], ["O", 0.1255, 0.9952, 0.7013], ["O", 0.3314, 0.6398, 0.9635], ["O", 0.6091, 0.5691, 0.8716], ["Al", 0.965, 0.6776, 0.9401], ["O", 0.3442, 0.1915, 0.6538], ["O", 0.0553, 0.8272, 0.915], ["Al", 0.727, 0.875, 0.8213], ["O", 0.0283, 0.0247, 0.9625], ["Al", 0.4851, 0.3129, 0.9471], ["O", 0.9217, 0.6796, 0.8012], ["Al", 0.5925, 0.9751, 0.7265], ["Al", 0.6127, 0.2636, 0.7462], ["O", 0.2403, 0.3342, 0.7574], ["O", 0.0088, 0.0293, 0.6537], ["O", 0.6552, 0.347, 0.9627]]}, "structure_after_r2scan": {"lattice_angstrom": [[9.228, 5.328, 0.0], [-9.228, 5.328, 0.0], [0.0, 0.0, 44.415]], "sites_fractional": [["Si", 0.0013, 0.5086, 0.6192], ["Si", 0.1619, 0.839, 0.618], ["Si", 0.0022, 0.0076, 0.6158], ["Si", 0.1736, 0.3384, 0.6181], ["Si", 0.335, 0.6733, 0.6161], ["Si", 0.3368, 0.1709, 0.6167], ["Si", 0.5014, 0.5049, 0.6144], ["Si", 0.669, 0.8393, 0.6165], ["Si", 0.4972, 0.998, 0.6176], ["Si", 0.6669, 0.3303, 0.6181], ["Si", 0.8313, 0.6727, 0.6175], ["Si", 0.8349, 0.1714, 0.6169], ["C", 0.1674, 0.6728, 0.6037], ["C", 0.3329, 0.0026, 0.6033], ["C", 0.17, 0.1717, 0.6028], ["C", 0.3333, 0.5044, 0.6024], ["C", 0.5016, 0.8358, 0.6022], ["C", 0.5036, 0.3367, 0.6031], ["C", 0.6676, 0.6715, 0.6022], ["C", 0.8355, 0.006, 0.6024], ["C", 0.6664, 0.1663, 0.6031], ["C", 0.8317, 0.5029, 0.6046], ["C", 0.9967, 0.8374, 0.6025], ["C", 0.0042, 0.3397, 0.605], ["Si", 0.1667, 0.6679, 0.5609], ["Si", 0.3331, 0.0001, 0.5608], ["Si", 0.1671, 0.1675, 0.5603], ["Si", 0.3325, 0.5006, 0.5601], ["Si", 0.5003, 0.8337, 0.5602], ["Si", 0.5012, 0.3335, 0.5604], ["Si", 0.6673, 0.6677, 0.56], ["Si", 0.8335, 0.0009, 0.5602], ["Si", 0.6663, 0.1662, 0.5606], ["Si", 0.8327, 0.5004, 0.5612], ["Si", 0.9991, 0.8337, 0.5604], ["Si", 0.0012, 0.3347, 0.5613], ["C", 0.1667, 0.5, 0.5463], ["C", 0.3333, 0.8333, 0.5463], ["C", 0.1667, 1.0, 0.5463], ["C", 0.3333, 0.3333, 0.5463], ["C", 0.5, 0.6667, 0.5463], ["C", 0.5, 0.1667, 0.5463], ["C", 0.6667, 0.5, 0.5463], ["C", 0.8333, 0.8333, 0.5463], ["C", 0.6667, 1.0, 0.5463], ["C", 0.8333, 0.3333, 0.5463], ["C", 0.0, 0.6667, 0.5463], ["C", 0.0, 0.1667, 0.5463], ["Si", 0.1667, 0.5, 0.5036], ["Si", 0.3333, 0.8333, 0.5036], ["Si", 0.1667, 1.0, 0.5036], ["Si", 0.3333, 0.3333, 0.5036], ["Si", 0.5, 0.6667, 0.5036], ["Si", 0.5, 0.1667, 0.5036], ["Si", 0.6667, 0.5, 0.5036], ["Si", 0.8333, 0.8333, 0.5036], ["Si", 0.6667, 1.0, 0.5036], ["Si", 0.8333, 0.3333, 0.5036], ["Si", 0.0, 0.6667, 0.5036], ["Si", 0.0, 0.1667, 0.5036], ["C", 0.1667, 0.6667, 0.4894], ["C", 0.3333, 0.0, 0.4894], ["C", 0.1667, 0.1667, 0.4894], ["C", 0.3333, 0.5, 0.4894], ["C", 0.5, 0.8333, 0.4894], ["C", 0.5, 0.3333, 0.4894], ["C", 0.6667, 0.6667, 0.4894], ["C", 0.8333, 0.0, 0.4894], ["C", 0.6667, 0.1667, 0.4894], ["C", 0.8333, 0.5, 0.4894], ["C", 0.0, 0.8333, 0.4894], ["C", 0.0, 0.3333, 0.4894], ["Si", 0.1667, 0.6667, 0.4469], ["Si", 0.3333, 0.0, 0.4469], ["Si", 0.1667, 0.1667, 0.4469], ["Si", 0.3333, 0.5, 0.4469], ["Si", 0.5, 0.8333, 0.4469], ["Si", 0.5, 0.3333, 0.4469], ["Si", 0.6667, 0.6667, 0.4469], ["Si", 0.8333, 0.0, 0.4469], ["Si", 0.6667, 0.1667, 0.4469], ["Si", 0.8333, 0.5, 0.4469], ["Si", 0.0, 0.8333, 0.4469], ["Si", 0.0, 0.3333, 0.4469], ["C", 1.0, 0.5, 0.4329], ["C", 0.1667, 0.8333, 0.4329], ["C", 0.0, 0.0, 0.4329], ["C", 0.1667, 0.3333, 0.4329], ["C", 0.3333, 0.6667, 0.4329], ["C", 0.3333, 0.1667, 0.4329], ["C", 0.5, 0.5, 0.4329], ["C", 0.6667, 0.8333, 0.4329], ["C", 0.5, 1.0, 0.4329], ["C", 0.6667, 0.3333, 0.4329], ["C", 0.8333, 0.6667, 0.4329], ["C", 0.8333, 0.1667, 0.4329], ["Si", 1.0, 0.5, 0.3902], ["Si", 0.1667, 0.8333, 0.3902], ["Si", 0.0, 0.0, 0.3902], ["Si", 0.1667, 0.3333, 0.3902], ["Si", 0.3333, 0.6667, 0.3902], ["Si", 0.3333, 0.1667, 0.3902], ["Si", 0.5, 0.5, 0.3902], ["Si", 0.6667, 0.8333, 0.3902], ["Si", 0.5, 1.0, 0.3902], ["Si", 0.6667, 0.3333, 0.3902], ["Si", 0.8333, 0.6667, 0.3902], ["Si", 0.8333, 0.1667, 0.3902], ["C", 0.1667, 0.6667, 0.376], ["C", 0.3333, 0.0, 0.376], ["C", 0.1667, 0.1667, 0.376], ["C", 0.3333, 0.5, 0.376], ["C", 0.5, 0.8333, 0.376], ["C", 0.5, 0.3333, 0.376], ["C", 0.6667, 0.6667, 0.376], ["C", 0.8333, 0.0, 0.376], ["C", 0.6667, 0.1667, 0.376], ["C", 0.8333, 0.5, 0.376], ["C", 0.0, 0.8333, 0.376], ["C", 0.0, 0.3333, 0.376], ["H", 0.1667, 0.6667, 0.352], ["H", 0.3333, 0.0, 0.352], ["H", 0.1667, 0.1667, 0.352], ["H", 0.3333, 0.5, 0.352], ["H", 0.5, 0.8333, 0.352], ["H", 0.5, 0.3333, 0.352], ["H", 0.6667, 0.6667, 0.352], ["H", 0.8333, 0.0, 0.352], ["H", 0.6667, 0.1667, 0.352], ["H", 0.8333, 0.5, 0.352], ["H", 0.0, 0.8333, 0.352], ["H", 0.0, 0.3333, 0.352], ["Si", 0.9924, 0.4995, 0.9972], ["Si", 0.1657, 0.8312, 0.0004], ["Si", 0.0003, 0.9959, 0.0009], ["Si", 0.1658, 0.3318, 0.0028], ["Si", 0.3319, 0.6614, 0.9994], ["Si", 0.3299, 0.158, 0.0008], ["Si", 0.497, 0.4923, 0.0014], ["Si", 0.6626, 0.824, 0.9998], ["Si", 0.5046, 0.9908, 0.9961], ["Si", 0.6658, 0.3318, 1.0], ["Si", 0.8327, 0.6671, 0.0005], ["Si", 0.8343, 0.1629, 0.0004], ["C", 0.1637, 0.6624, 0.0124], ["C", 0.3369, 0.9953, 0.0128], ["C", 0.166, 0.1637, 0.0148], ["C", 0.333, 0.4967, 0.0151], ["C", 0.4979, 0.8277, 0.0139], ["C", 0.4971, 0.3263, 0.0143], ["C", 0.6633, 0.6597, 0.0143], ["C", 0.8319, 0.994, 0.0139], ["C", 0.6659, 0.1632, 0.0122], ["C", 0.8303, 0.4976, 0.0141], ["C", 0.0007, 0.8325, 0.0151], ["C", 0.9988, 0.3347, 0.0137], ["Si", 0.1657, 0.6655, 0.0559], ["Si", 0.3348, 0.9989, 0.056], ["Si", 0.1665, 0.1658, 0.0572], ["Si", 0.3336, 0.5, 0.0572], ["Si", 0.4992, 0.8327, 0.0562], ["Si", 0.4996, 0.332, 0.0569], ["Si", 0.6658, 0.6653, 0.0567], ["Si", 0.8329, 0.9985, 0.0565], ["Si", 0.666, 0.1656, 0.0558], ["Si", 0.833, 0.4994, 0.0565], ["Si", 1.0, 0.8335, 0.057], ["Si", 0.9995, 0.3346, 0.0565], ["C", 0.1667, 0.5, 0.0707], ["C", 0.3333, 0.8333, 0.0707], ["C", 0.1667, 1.0, 0.0707], ["C", 0.3333, 0.3333, 0.0707], ["C", 0.5, 0.6667, 0.0707], ["C", 0.5, 0.1667, 0.0707], ["C", 0.6667, 0.5, 0.0707], ["C", 0.8333, 0.8333, 0.0707], ["C", 0.6667, 1.0, 0.0707], ["C", 0.8333, 0.3333, 0.0707], ["C", 0.0, 0.6667, 0.0707], ["C", 0.0, 0.1667, 0.0707], ["Si", 0.1667, 0.5, 0.1134], ["Si", 0.3333, 0.8333, 0.1134], ["Si", 0.1667, 1.0, 0.1134], ["Si", 0.3333, 0.3333, 0.1134], ["Si", 0.5, 0.6667, 0.1134], ["Si", 0.5, 0.1667, 0.1134], ["Si", 0.6667, 0.5, 0.1134], ["Si", 0.8333, 0.8333, 0.1134], ["Si", 0.6667, 1.0, 0.1134], ["Si", 0.8333, 0.3333, 0.1134], ["Si", 0.0, 0.6667, 0.1134], ["Si", 0.0, 0.1667, 0.1134], ["C", 0.1667, 0.6667, 0.1276], ["C", 0.3333, 0.0, 0.1276], ["C", 0.1667, 0.1667, 0.1276], ["C", 0.3333, 0.5, 0.1276], ["C", 0.5, 0.8333, 0.1276], ["C", 0.5, 0.3333, 0.1276], ["C", 0.6667, 0.6667, 0.1276], ["C", 0.8333, 0.0, 0.1276], ["C", 0.6667, 0.1667, 0.1276], ["C", 0.8333, 0.5, 0.1276], ["C", 0.0, 0.8333, 0.1276], ["C", 0.0, 0.3333, 0.1276], ["Si", 0.1667, 0.6667, 0.1701], ["Si", 0.3333, 0.0, 0.1701], ["Si", 0.1667, 0.1667, 0.1701], ["Si", 0.3333, 0.5, 0.1701], ["Si", 0.5, 0.8333, 0.1701], ["Si", 0.5, 0.3333, 0.1701], ["Si", 0.6667, 0.6667, 0.1701], ["Si", 0.8333, 0.0, 0.1701], ["Si", 0.6667, 0.1667, 0.1701], ["Si", 0.8333, 0.5, 0.1701], ["Si", 0.0, 0.8333, 0.1701], ["Si", 0.0, 0.3333, 0.1701], ["C", 1.0, 0.5, 0.1841], ["C", 0.1667, 0.8333, 0.1841], ["C", 0.0, 0.0, 0.1841], ["C", 0.1667, 0.3333, 0.1841], ["C", 0.3333, 0.6667, 0.1841], ["C", 0.3333, 0.1667, 0.1841], ["C", 0.5, 0.5, 0.1841], ["C", 0.6667, 0.8333, 0.1841], ["C", 0.5, 1.0, 0.1841], ["C", 0.6667, 0.3333, 0.1841], ["C", 0.8333, 0.6667, 0.1841], ["C", 0.8333, 0.1667, 0.1841], ["Si", 1.0, 0.5, 0.2268], ["Si", 0.1667, 0.8333, 0.2268], ["Si", 0.0, 0.0, 0.2268], ["Si", 0.1667, 0.3333, 0.2268], ["Si", 0.3333, 0.6667, 0.2268], ["Si", 0.3333, 0.1667, 0.2268], ["Si", 0.5, 0.5, 0.2268], ["Si", 0.6667, 0.8333, 0.2268], ["Si", 0.5, 1.0, 0.2268], ["Si", 0.6667, 0.3333, 0.2268], ["Si", 0.8333, 0.6667, 0.2268], ["Si", 0.8333, 0.1667, 0.2268], ["C", 0.1667, 0.6667, 0.241], ["C", 0.3333, 0.0, 0.241], ["C", 0.1667, 0.1667, 0.241], ["C", 0.3333, 0.5, 0.241], ["C", 0.5, 0.8333, 0.241], ["C", 0.5, 0.3333, 0.241], ["C", 0.6667, 0.6667, 0.241], ["C", 0.8333, 0.0, 0.241], ["C", 0.6667, 0.1667, 0.241], ["C", 0.8333, 0.5, 0.241], ["C", 0.0, 0.8333, 0.241], ["C", 0.0, 0.3333, 0.241], ["H", 0.1667, 0.6667, 0.265], ["H", 0.3333, 0.0, 0.265], ["H", 0.1667, 0.1667, 0.265], ["H", 0.3333, 0.5, 0.265], ["H", 0.5, 0.8333, 0.265], ["H", 0.5, 0.3333, 0.265], ["H", 0.6667, 0.6667, 0.265], ["H", 0.8333, 0.0, 0.265], ["H", 0.6667, 0.1667, 0.265], ["H", 0.8333, 0.5, 0.265], ["H", 0.0, 0.8333, 0.265], ["H", 0.0, 0.3333, 0.265], ["Be", 0.0036, 0.9799, 0.782], ["O", 0.9955, 0.6967, 0.7031], ["O", 0.0197, 0.3519, 0.7535], ["O", 0.97, 0.0845, 0.7628], ["Al", 0.4128, 0.3765, 0.7698], ["O", 0.509, 0.6368, 0.6967], ["Al", 0.5522, 0.0122, 0.7949], ["O", 0.2643, 0.958, 0.743], ["O", 0.4057, 0.1072, 0.8659], ["O", 0.4675, 0.4584, 0.9637], ["Al", 0.3188, 0.9539, 0.843], ["Be", 0.9598, 0.548, 0.6861], ["Be", 0.2736, 0.0604, 0.7163], ["O", 0.8238, 0.6931, 0.6553], ["Be", 0.05, 0.2464, 0.7746], ["O", 0.9646, 0.5076, 0.9599], ["O", 0.3462, 0.6773, 0.6539], ["O", 0.7532, 0.2633, 0.9161], ["Be", 0.3268, 0.1746, 0.8851], ["Al", 0.7369, 0.5488, 0.7834], ["O", 0.5946, 0.8752, 0.7996], ["O", 0.7629, 0.9745, 0.9137], ["O", 0.2101, 0.3471, 0.6556], ["O", 0.6333, 0.4703, 0.6962], ["O", 0.1535, 0.8378, 0.9638], ["O", 0.1328, 0.8853, 0.8504], ["Be", 0.7956, 0.9104, 0.8852], ["O", 0.345, 0.4565, 0.9108], ["Al", 0.4666, 0.5869, 0.8875], ["O", 0.6927, 0.3479, 0.8661], ["Al", 0.8148, 0.1556, 0.8994], ["O", 0.1677, 0.33, 0.9647], ["Al", 0.5183, 0.2934, 0.6843], ["O", 0.1844, 0.0737, 0.9051], ["O", 0.637, 0.6765, 0.8101], ["Al", 0.5323, 0.5154, 0.832], ["O", 0.4561, 0.2331, 0.766], ["O", 0.4289, 0.8398, 0.7069], ["O", 0.9469, 0.9402, 0.8764], ["O", 0.8573, 0.1635, 0.9645], ["O", 0.8854, 0.3895, 0.8186], ["Al", 0.58, 0.1997, 0.8897], ["O", 0.8202, 0.5318, 0.9162], ["O", 0.3487, 0.22, 0.7061], ["O", 0.0115, 0.2098, 0.9124], ["O", 0.915, 0.1812, 0.8635], ["O", 0.0676, 0.1851, 0.7057], ["Al", 0.4167, 0.6787, 0.724], ["O", 0.7419, 0.0687, 0.7027], ["Al", 0.0842, 0.7894, 0.7373], ["Al", 0.5335, 0.8776, 0.8736], ["Al", 0.9388, 0.4535, 0.7432], ["O", 0.484, 0.9753, 0.6538], ["O", 0.596, 0.2063, 0.7078], ["Al", 0.1881, 0.1671, 0.6779], ["O", 0.0895, 0.634, 0.7524], ["O", 0.9963, 0.5195, 0.6549], ["Al", 0.9605, 0.7975, 0.8315], ["O", 0.4746, 0.2655, 0.9091], ["Al", 0.9925, 0.8325, 0.6774], ["O", 0.6828, 0.8659, 0.8591], ["Al", 0.7534, 0.2347, 0.6844], ["Al", 0.0603, 0.138, 0.8817], ["Al", 0.998, 0.576, 0.826], ["Al", 0.7597, 0.5259, 0.8794], ["Al", 0.3097, 0.0565, 0.777], ["O", 0.4035, 0.5843, 0.8499], ["O", 0.6112, 0.0536, 0.8853], ["Al", 0.0095, 0.1724, 0.9492], ["O", 0.3276, 0.1522, 0.9627], ["Al", 0.9898, 0.3248, 0.8378], ["O", 0.5759, 0.545, 0.7638], ["Al", 0.1514, 0.9747, 0.9402], ["Al", 0.5996, 0.8855, 0.937], ["Al", 0.27, 0.6318, 0.8415], ["Al", 0.3226, 0.4846, 0.9472], ["Al", 0.3511, 0.5262, 0.6728], ["O", 0.0766, 0.2733, 0.8106], ["O", 0.6564, 0.2989, 0.6553], ["O", 0.1817, 0.6484, 0.8084], ["O", 0.6844, 0.8505, 0.6532], ["Be", 0.7948, 0.3947, 0.9366], ["O", 0.3573, 0.6435, 0.7645], ["O", 0.5929, 0.0759, 0.7572], ["O", 0.9915, 0.8715, 0.7542], ["O", 0.9039, 0.9094, 0.8134], ["Be", 0.4187, 0.836, 0.6718], ["O", 0.6454, 0.4397, 0.8152], ["Al", 0.9827, 0.0044, 0.7275], ["O", 0.8452, 0.6859, 0.9649], ["O", 0.8591, 0.885, 0.6991], ["Be", 0.2117, 0.6378, 0.7743], ["O", 0.5994, 0.8137, 0.7427], ["O", 0.2531, 0.5106, 0.7078], ["O", 0.219, 0.2176, 0.8595], ["O", 0.8894, 0.4008, 0.705], ["O", 0.3681, 0.972, 0.8034], ["O", 0.1352, 0.8441, 0.6535], ["O", 0.5224, 0.9735, 0.9596], ["O", 0.832, 0.1645, 0.6544], ["Al", 0.2133, 0.2316, 0.8202], ["Be", 0.0731, 0.9056, 0.8859], ["Al", 0.1469, 0.3475, 0.7271], ["O", 0.3677, 0.8195, 0.8542], ["Al", 0.8196, 0.9989, 0.6748], ["O", 0.6383, 0.1413, 0.8209], ["O", 0.0949, 0.5038, 0.8541], ["O", 0.3831, 0.3799, 0.8101], ["O", 0.7655, 0.4174, 0.7598], ["O", 0.4998, 0.5181, 0.6511], ["Al", 0.7002, 0.3178, 0.8277], ["Al", 0.6493, 0.6216, 0.6789], ["Al", 0.5492, 0.7085, 0.7756], ["O", 0.6535, 0.8072, 0.9639], ["O", 0.9035, 0.6369, 0.8548], ["O", 0.1798, 0.0795, 0.7969], ["O", 0.5002, 0.758, 0.905], ["O", 0.125, 0.9873, 0.7009], ["O", 0.33, 0.6365, 0.9632], ["O", 0.6063, 0.5542, 0.8715], ["Al", 0.9599, 0.6664, 0.9399], ["O", 0.3413, 0.1859, 0.6536], ["O", 0.0501, 0.8156, 0.9151], ["Al", 0.7241, 0.8608, 0.8216], ["O", 0.0278, 0.0208, 0.9624], ["Al", 0.4832, 0.309, 0.9465], ["O", 0.92, 0.6637, 0.8005], ["Al", 0.596, 0.9635, 0.7265], ["Al", 0.61, 0.2487, 0.7462], ["O", 0.2398, 0.3225, 0.7572], ["O", 0.0067, 0.026, 0.6536], ["O", 0.6525, 0.3416, 0.9625]]}, "definitions": "The barrier for holes is the channel's valence edge less the insulator's, and that for electrons is the insulator's conduction edge less the channel's. By our own rule, the glass's valence edge passes over one filled level for every 20 anions, which in oxides usually puts it 0.2 to 0.7 eV under the highest, and with nitrogen can put it further. Its conduction edge passes over up to as many empty levels that are spread over fewer than ten atoms.", "run_times": ["r²SCAN and HSE06 on the channel's crystal (8 atoms): 8 s on 16 vCPUs (Intel Xeon).", "melt, quench and vibrations of the glass with PET-MAD, 6 runs (132 atoms): 2,837 to 5,105 s each on 4 vCPUs (AMD EPYC).", "r²SCAN relaxation of the glass in the DFT code, 6 runs (132 atoms): 118 to 275 s each on 16 vCPUs (AMD EPYC).", "levels of the glass in the DFT code, once with HSE06 and twice with dielectric-dependent PBE0, 6 runs (132 atoms): 145 to 341 s each on 16 vCPUs (AMD EPYC, Intel Xeon).", "melt and quench of the insulator on the channel with PET-MAD, 10 runs (300 atoms): 827 to 1,998 s each on 16 vCPUs (AMD EPYC, Intel Xeon).", "r²SCAN relaxation of the stack in the DFT code, 10 runs (396 atoms): 160 to 632 s each on 16 vCPUs (Intel Xeon)."]}